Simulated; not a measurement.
{"formula": "Y2Pt2BiSb", "space_group": "Pm", "property": "electric field gradients and quadrupole couplings", "method": {"name": "r²SCAN", "program": "dft", "known_error": "These runs use's own PAW data, which differ from the ground state's."}, "notes": ["Spin–orbit coupling is left out, which can move the gradients at and beside Pt, Bi and Sb. In our tests it moved some heavy elements' by next to nothing, and Bi's in Bi₂Se₃ by over half."], "caution": "Some of these results are doubtful; see the notes after them.", "structure": {"cell": {"a": 11.508, "b": 4.698, "c": 11.513, "beta": 109.47}, "sites": [["Y", "1a", 0, 0, 0], ["Y", "1a", 0.2483, 0, 0.7518], ["Y", "1a", 0.4967, 0, 0.4954], ["Y", "1a", 0.7517, 0, 0.2496], ["Y", "1b", 0.1245, 0.5, 0.373], ["Y", "1b", 0.3738, 0.5, 0.1229], ["Y", "1b", 0.6265, 0.5, 0.8764], ["Y", "1b", 0.8717, 0.5, 0.6237], ["Pt", "1a", 0.0013, 0, 0.2457], ["Pt", "1a", 0.2449, 0, 0.9998], ["Pt", "1a", 0.4994, 0, 0.7493], ["Pt", "1a", 0.7427, 0, 0.4934], ["Pt", "1b", 0.123, 0.5, 0.6302], ["Pt", "1b", 0.3728, 0.5, 0.3673], ["Pt", "1b", 0.6307, 0.5, 0.1298], ["Pt", "1b", 0.8791, 0.5, 0.8789], ["Bi", "1a", 0.5002, 0, 0.0003], ["Bi", "1a", 0.749, 0, 0.7487], ["Bi", "1a", 0.999, 0, 0.4995], ["Bi", "1b", 0.3735, 0.5, 0.6237], ["Sb", "1a", 0.249, 0, 0.2479], ["Sb", "1b", 0.1236, 0.5, 0.8749], ["Sb", "1b", 0.6234, 0.5, 0.3729], ["Sb", "1b", 0.8759, 0.5, 0.1249]], "relaxed_in": "r²SCAN", "starting_structure": "a calculated one from the Open Quantum Materials Database"}, "values": {"sites": {"Y1": {"Vzz_1e21_V_per_m2": 0.52, "asymmetry": 0.47}, "Y2": {"Vzz_1e21_V_per_m2": 0.61, "asymmetry": 0.05}, "Y3": {"Vzz_1e21_V_per_m2": 0.13, "asymmetry": 0.42}, "Y4": {"Vzz_1e21_V_per_m2": 1.09, "asymmetry": 0.13}, "Y5": {"Vzz_1e21_V_per_m2": 0.18, "asymmetry": 0.09}, "Y6": {"Vzz_1e21_V_per_m2": -0.55, "asymmetry": 0.19}, "Y7": {"Vzz_1e21_V_per_m2": -0.44, "asymmetry": 0.39}, "Y8": {"Vzz_1e21_V_per_m2": -1.04, "asymmetry": 0.08}, "Pt1": {"Vzz_1e21_V_per_m2": 4.33, "asymmetry": 0.24}, "Pt2": {"Vzz_1e21_V_per_m2": 4.85, "asymmetry": 0.12}, "Pt3": {"Vzz_1e21_V_per_m2": 0.68, "asymmetry": 0.09}, "Pt4": {"Vzz_1e21_V_per_m2": 5.22, "asymmetry": 0.95}, "Pt5": {"Vzz_1e21_V_per_m2": -4.77, "asymmetry": 0.01}, "Pt6": {"Vzz_1e21_V_per_m2": 4.81, "asymmetry": 0.03}, "Pt7": {"Vzz_1e21_V_per_m2": -5.14, "asymmetry": 0.97}, "Pt8": {"Vzz_1e21_V_per_m2": 4.75, "asymmetry": 0.97}, "Bi1": {"Vzz_1e21_V_per_m2": 1.1, "asymmetry": 0.69, "Vzz_axis": "at 83° to its shortest bond (to Pt)", "isotope": "209Bi", "quadrupole_coupling_size_MHz": 11.2, "highest_NQR_line_MHz": 1.79}, "Bi2": {"Vzz_1e21_V_per_m2": 2.68, "asymmetry": 0.82, "Vzz_axis": "at 67° to its shortest bond (to Pt)", "isotope": "209Bi", "quadrupole_coupling_size_MHz": 27.3, "highest_NQR_line_MHz": 4.29}, "Bi3": {"Vzz_1e21_V_per_m2": 2.01, "asymmetry": 0.01, "Vzz_axis": "at 87° to its shortest bond (to Pt)", "isotope": "209Bi", "quadrupole_coupling_size_MHz": 20.5, "highest_NQR_line_MHz": 3.41}, "Bi4": {"Vzz_1e21_V_per_m2": 2.29, "asymmetry": 0.68, "Vzz_axis": "towards a neighbouring Pt", "isotope": "209Bi", "quadrupole_coupling_size_MHz": 23.4, "highest_NQR_line_MHz": 3.74}, "Sb1": {"Vzz_1e21_V_per_m2": -0.94, "asymmetry": 0.83, "isotope": "121Sb", "quadrupole_coupling_size_MHz": 12.3, "highest_NQR_line_MHz": 3.34}, "Sb2": {"Vzz_1e21_V_per_m2": -1.08, "asymmetry": 0.09, "isotope": "121Sb", "quadrupole_coupling_size_MHz": 14.2, "highest_NQR_line_MHz": 4.24}, "Sb3": {"Vzz_1e21_V_per_m2": -0.86, "asymmetry": 0.28, "isotope": "121Sb", "quadrupole_coupling_size_MHz": 11.3, "highest_NQR_line_MHz": 3.33}, "Sb4": {"Vzz_1e21_V_per_m2": -0.37, "asymmetry": 0.14, "isotope": "121Sb", "quadrupole_coupling_size_MHz": 4.81, "highest_NQR_line_MHz": 1.44}}}, "ground_state": {"method": "r²SCAN", "program": "dft", "energy_above_hull_meV_per_atom": 1, "magnetic_order": "none"}, "notes_on_the_results": {"notes": ["The gradients are for atoms at rest. Vzz is the tensor's principal value of largest size. A coupling is the size of eQVzz/h, for the isotope's tabulated quadrupole moment Q (Stone, IAEA, INDC(NDS)-0833, 2021, and for Bi arXiv:2503.19488). A site's number counts its element's sites in the structure's order.", "By Löwdin's projections in the DFT code, Bi2's p orbital along the axis of Vzz holds 1.22 electrons, and the two across it 1.22 each on average; Bi3's p orbital along the axis of Vzz holds 1.22 electrons, and the two across it 1.22 each on average; Bi4's p orbital along the axis of Vzz holds 1.22 electrons, and the two across it 1.22 each on average. These counts move charge from anions to cations, so they compare only between sites with like neighbours, and to about 0.03 electron. In our tests an imbalance of under 0.2 electron followed the gradient poorly.", "The gradient at Pt1, Pt2, Pt3, Pt4, Pt5, Pt6, Pt7 and Pt8 is what is left of large parts that cancel.", "At Y1, Y2, Y3, Y4, Y5, Y6, Y7, Y8, Pt1, Pt2, Pt3, Pt4, Pt5, Pt6, Pt7, Pt8, Sb1, Sb2, Sb3 and Sb4, a coarser mesh of k-points may change the gradient by up to a quarter, or by 0.04 × 10²¹ V/m² where it is small.", "We haven't compared a gradient at Pt1, Pt2, Pt3, Pt4, Pt5, Pt6, Pt7 and Pt8 with measurement, so the known error doesn't cover it.", "Where the asymmetry is near 1, Vzz's sign and axis say little.", "The remaining notes are on the crystal's structure and ground state.", "The ground state's bands, in r²SCAN, touch or overlap only slightly, and that functional can close a real gap."]}, "run_times": {"this_property": ["r²SCAN single point with electric field gradients (24 atoms, 330 k-points): 69 s on 16 vCPUs (Intel Xeon).", "r²SCAN single point with electric field gradients on a coarser k-mesh as a check (24 atoms, 168 k-points): 79 s on 16 vCPUs (Intel Xeon).", "r²SCAN single point (24 atoms, 168 k-points): 50 s on 16 vCPUs (AMD EPYC).", "Together these used 53 vCPU-minutes."]}}